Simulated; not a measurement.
{"material": "amorphous Ti₀.₆Al₀.₄O₁.₁N₀.₄₇ on Si", "family": "amorphous insulators on silicon, germanium and other cubic channels", "design": {"channel": "Si", "host": "Ti", "guest": "Al", "share": 0.4, "nitrogen": 0.3}, "what": "one periodic stack of amorphous Ti₀.₆Al₀.₄O₁.₁N₀.₄₇ and Si(001), with two interfaces", "formula": "Al20Ti30N28O64Si88", "method": "A stack is periodic, with two abrupt interfaces on Si(001), and has no native oxide, interlayer, hydrogen or fixed charge. The insulator has just enough extra anions to take the electrons of the faces' cut bonds. The insulator was melted and quenched between the faces by the learned potential PET-MAD, with every mass set to 25 u, under restraints that keep the channel whole, its back bonds free of anions, the anions apart and the film unpolarised. Then r²SCAN relaxed it for up to about eight steps at one k-point, with the channel's inner planes held, and lined up the two sides by the potentials at their atoms. The insulator's edges are medians over 6 cells of the glass alone, which PET-MAD quenched and r²SCAN relaxed. They are from PBE0 with 1/ε∞ of exact exchange, in one snapshot of PET-MAD's zero-point and 300 K vibrations. The channel's edges are HSE06's at r²SCAN's lattice, with the valence edge raised as spin–orbit coupling raises r²SCAN's. The code is our DFT code, but for the channel's lattice and spin–orbit shift and the glass's ε∞, which are VASP's.", "check_against_measurements": {"summary": "This method failed its check, against internal photoemission from one group on 12 channels and photoemission from seven groups on silicon. Between channels, a change in the insulator's conduction edge over the channel's valence edge was 0.68 eV off (root mean square), where 0.5 was allowed and predicting no change gives 0.70. A change of insulator was 0.69 eV off for electrons, against 0.64, and 0.87 for holes, against 0.92. Without silica, both were about twice as far off as predicting no change. Against internal photoemission, the conduction edges of insulators other than silica lay 0.5 eV too low on silicon, on average, and 0.5 eV too high on germanium. Barriers for holes were 0.7 eV too high on average, and Al₂O₃'s and HfO₂'s on silicon 0.9 to 2.3 eV too high. Nine of the alloy channels weren't compared, SiGe among them. The channel's gap, which the barrier for electrons subtracts, is unchecked, as are the density, the permittivity and the bonds.", "properties": {}}, "caveats": ["The potential feels no long-range field, and it sets where the ions near the interface end up, and so the interface's dipole. Melting eight pairs again in r²SCAN moved their mean barriers by up to 0.7 eV, and the standard errors leave that out.", "A stack has a gap if r²SCAN gives it over 0.3 eV at its one k-point. The others are averaged in, and the mean is unsound if they are the majority.", "By our own rule, a cell is partly crystallised if its cations' strongest Bragg peak is over half a perfect crystal's. Glassy ones have 0.15 to 0.4 of it, and some lie between.", "The hybrid's gaps of these glasses can miss those of real films by about 2 eV either way. Silica's is 9.9 eV against a measured 8.9 (Afanas'ev and Stesmans, 2000)."], "against_photoemission": "This very pair wasn't compared. In the check's TiO₂ on Si, the barrier for holes is 1.13 eV above one group's measured value. Nitrogen moves the valence edge, and this design may miss by another amount.", "this_stack": {"electron_barrier_ev": null, "hole_barrier_ev": null, "r2scan_gap_at_one_k_point_ev": 0.152}, "mean_of_all_stacks": {"electron_barrier_ev": null, "hole_barrier_ev": null, "percent_with_a_gap": 10.0}, "partly_crystallised": false, "strongest_bragg_peak_of_the_cations": 0.258, "mean_atom_of_the_channel_faces": {"bonds_to_insulator_anions": 1.938, "bonds_to_insulator_cations": 0.25, "bonds_along_the_face": 0.0, "share_with_under_four_bonds": 0.062}, "largest_force_left_ev_angstrom": 0.209, "quench_ps": 13.8, "structure_from_learned_potential": {"lattice_angstrom": [[10.88, 0.0, 0.0], [0.0, 10.88, 0.0], [0.0, 0.0, 30.754]], "sites_fractional": [["Si", 0.0153, 0.0127, 0.4474], ["Si", 0.2293, 0.221, 0.4412], ["Si", 0.9847, 0.4666, 0.4412], ["Si", 0.2799, 0.7821, 0.4381], ["Si", 0.4721, 0.9971, 0.456], ["Si", 0.7761, 0.2499, 0.4467], ["Si", 0.5355, 0.5182, 0.4398], ["Si", 0.7323, 0.7239, 0.4344], ["Si", 0.1298, 0.3691, 0.397], ["Si", 0.3779, 0.1196, 0.4], ["Si", 0.1245, 0.8791, 0.3985], ["Si", 0.385, 0.6276, 0.3985], ["Si", 0.6351, 0.3651, 0.3998], ["Si", 0.8777, 0.116, 0.3994], ["Si", 0.6173, 0.8845, 0.4037], ["Si", 0.879, 0.6138, 0.3957], ["Si", 0.9987, 0.2466, 0.3541], ["Si", 0.2504, 0.0016, 0.3539], ["Si", 0.002, 0.7492, 0.3546], ["Si", 0.2531, 0.5022, 0.3551], ["Si", 0.5008, 0.2483, 0.3557], ["Si", 0.7469, 0.9978, 0.3558], ["Si", 0.5039, 0.7564, 0.3545], ["Si", 0.7493, 0.4938, 0.3528], ["Si", 0.125, 0.125, 0.3095], ["Si", 0.375, 0.375, 0.3095], ["Si", 0.125, 0.625, 0.3095], ["Si", 0.375, 0.875, 0.3095], ["Si", 0.625, 0.125, 0.3095], ["Si", 0.875, 0.375, 0.3095], ["Si", 0.625, 0.625, 0.3095], ["Si", 0.875, 0.875, 0.3095], ["Si", 0.0, 0.0, 0.2653], ["Si", 0.25, 0.25, 0.2653], ["Si", 0.0, 0.5, 0.2653], ["Si", 0.25, 0.75, 0.2653], ["Si", 0.5, 0.0, 0.2653], ["Si", 0.75, 0.25, 0.2653], ["Si", 0.5, 0.5, 0.2653], ["Si", 0.75, 0.75, 0.2653], ["Si", 0.125, 0.375, 0.2211], ["Si", 0.375, 0.125, 0.2211], ["Si", 0.125, 0.875, 0.2211], ["Si", 0.375, 0.625, 0.2211], ["Si", 0.625, 0.375, 0.2211], ["Si", 0.875, 0.125, 0.2211], ["Si", 0.625, 0.875, 0.2211], ["Si", 0.875, 0.625, 0.2211], ["Si", 0.0, 0.25, 0.1769], ["Si", 0.25, 0.0, 0.1769], ["Si", 0.0, 0.75, 0.1769], ["Si", 0.25, 0.5, 0.1769], ["Si", 0.5, 0.25, 0.1769], ["Si", 0.75, 0.0, 0.1769], ["Si", 0.5, 0.75, 0.1769], ["Si", 0.75, 0.5, 0.1769], ["Si", 0.125, 0.125, 0.1327], ["Si", 0.375, 0.375, 0.1327], ["Si", 0.125, 0.625, 0.1327], ["Si", 0.375, 0.875, 0.1327], ["Si", 0.625, 0.125, 0.1327], ["Si", 0.875, 0.375, 0.1327], ["Si", 0.625, 0.625, 0.1327], ["Si", 0.875, 0.875, 0.1327], ["Si", 0.9985, 0.0034, 0.0868], ["Si", 0.2527, 0.249, 0.0895], ["Si", 0.0015, 0.4999, 0.0903], ["Si", 0.2472, 0.754, 0.0863], ["Si", 0.4951, 0.0031, 0.085], ["Si", 0.7503, 0.2478, 0.0877], ["Si", 0.501, 0.4985, 0.088], ["Si", 0.736, 0.7617, 0.0904], ["Si", 0.1316, 0.3788, 0.0482], ["Si", 0.3687, 0.1307, 0.0401], ["Si", 0.122, 0.8806, 0.04], ["Si", 0.3759, 0.625, 0.0448], ["Si", 0.6143, 0.3564, 0.0423], ["Si", 0.8746, 0.131, 0.0412], ["Si", 0.6185, 0.879, 0.039], ["Si", 0.8704, 0.6337, 0.0534], ["Si", 0.017, 0.2567, 0.0015], ["Si", 0.2128, 0.0393, 0.9946], ["Si", 0.963, 0.7695, 0.0045], ["Si", 0.2737, 0.4798, 0.0018], ["Si", 0.4721, 0.2663, 0.9895], ["Si", 0.7685, 0.9857, 0.9963], ["Si", 0.5156, 0.72, 0.997], ["Si", 0.7163, 0.5272, 0.0194], ["Ti", 0.6747, 0.5727, 0.5219], ["Al", 0.7509, 0.5969, 0.7471], ["O", 0.7916, 0.8177, 0.6953], ["O", 0.8091, 0.4092, 0.854], ["Al", 0.6519, 0.1028, 0.5302], ["O", 0.8685, 0.8745, 0.9869], ["Al", 0.3101, 0.4281, 0.9212], ["N", 0.0971, 0.524, 0.5871], ["N", 0.9964, 0.8208, 0.7363], ["Ti", 0.308, 0.2334, 0.7621], ["N", 0.6965, 0.1695, 0.8627], ["Ti", 0.0449, 0.6856, 0.5978], ["O", 0.9827, 0.7292, 0.5401], ["O", 0.1046, 0.1605, 0.633], ["O", 0.9589, 0.9648, 0.4947], ["N", 0.4994, 0.0734, 0.5045], ["Al", 0.387, 0.1723, 0.5323], ["O", 0.4843, 0.4088, 0.6493], ["O", 0.2205, 0.2991, 0.9037], ["Ti", 0.747, 0.027, 0.8297], ["O", 0.1377, 0.1861, 0.7885], ["Al", 0.2499, 0.7766, 0.6768], ["O", 0.2014, 0.3927, 0.7514], ["O", 0.3534, 0.6056, 0.6116], ["O", 0.9823, 0.073, 0.7186], ["Al", 0.3669, 0.4023, 0.5131], ["Al", 0.9931, 0.1203, 0.5938], ["Ti", 0.5573, 0.3576, 0.5936], ["N", 0.2986, 0.8232, 0.875], ["Ti", 0.7034, 0.1277, 0.6329], ["N", 0.6331, 0.202, 0.5835], ["O", 0.4576, 0.7343, 0.9493], ["Ti", 0.8346, 0.1526, 0.7341], ["Ti", 0.8177, 0.39, 0.6854], ["O", 0.847, 0.0896, 0.6106], ["Al", 0.4252, 0.4544, 0.8258], ["O", 0.147, 0.9437, 0.7999], ["Ti", 0.0413, 0.5203, 0.9443], ["O", 0.0188, 0.2278, 0.5484], ["O", 0.4352, 0.3295, 0.73], ["N", 0.6121, 0.6838, 0.7401], ["Al", 0.5711, 0.8829, 0.8547], ["O", 0.0105, 0.5615, 0.8882], ["O", 0.2788, 0.5227, 0.5326], ["O", 0.3535, 0.1217, 0.6344], ["N", 0.0411, 0.5018, 0.4928], ["O", 0.7077, 0.4391, 0.7356], ["Ti", 0.4089, 0.6879, 0.8928], ["O", 0.3724, 0.8818, 0.4617], ["N", 0.5105, 0.9001, 0.7084], ["Ti", 0.9388, 0.3875, 0.5204], ["Ti", 0.0953, 0.9625, 0.74], ["Al", 0.4655, 0.5833, 0.6541], ["N", 0.3217, 0.8776, 0.6307], ["O", 0.7369, 0.0068, 0.7386], ["O", 0.4077, 0.103, 0.767], ["O", 0.9672, 0.4985, 0.7846], ["O", 0.1971, 0.7448, 0.5651], ["Ti", 0.3903, 0.2603, 0.6707], ["Al", 0.6311, 0.7808, 0.6907], ["N", 0.1213, 0.1194, 0.4628], ["Ti", 0.0245, 0.6651, 0.7713], ["N", 0.281, 0.2673, 0.493], ["Ti", 0.2176, 0.0208, 0.6091], ["O", 0.3851, 0.5524, 0.7797], ["O", 0.0809, 0.3539, 0.8382], ["N", 0.4056, 0.3226, 0.5654], ["O", 0.8795, 0.2555, 0.7852], ["Al", 0.5839, 0.3448, 0.7529], ["O", 0.2544, 0.092, 0.5536], ["O", 0.1349, 0.62, 0.7317], ["N", 0.8882, 0.3524, 0.4629], ["O", 0.7154, 0.0419, 0.9524], ["O", 0.243, 0.368, 0.6477], ["N", 0.7645, 0.2209, 0.6843], ["Ti", 0.4475, 0.7026, 0.7522], ["O", 0.2178, 0.9114, 0.7075], ["O", 0.5298, 0.2071, 0.9461], ["O", 0.4945, 0.4542, 0.4859], ["O", 0.3385, 0.314, 0.8183], ["O", 0.4746, 0.8006, 0.5585], ["N", 0.9048, 0.9927, 0.8029], ["O", 0.5029, 0.9966, 0.8909], ["Al", 0.27, 0.5338, 0.737], ["O", 0.7189, 0.9513, 0.5437], ["Al", 0.6173, 0.1059, 0.9137], ["O", 0.2829, 0.9874, 0.9517], ["O", 0.7355, 0.1871, 0.4923], ["Ti", 0.9634, 0.4641, 0.8452], ["O", 0.6319, 0.6198, 0.9915], ["O", 0.9857, 0.6632, 0.9693], ["N", 0.6423, 0.6187, 0.4612], ["N", 0.3587, 0.6452, 0.6986], ["N", 0.9917, 0.3476, 0.9556], ["O", 0.2023, 0.7103, 0.4756], ["N", 0.3875, 0.5176, 0.8792], ["Al", 0.0822, 0.2256, 0.9243], ["Ti", 0.5541, 0.034, 0.7467], ["Ti", 0.2527, 0.4693, 0.595], ["N", 0.1075, 0.1438, 0.9771], ["O", 0.1026, 0.7351, 0.6542], ["Ti", 0.9308, 0.7189, 0.6793], ["N", 0.7506, 0.4389, 0.6344], ["O", 0.8177, 0.7854, 0.4723], ["O", 0.8741, 0.5816, 0.7077], ["O", 0.5365, 0.7297, 0.8594], ["Ti", 0.7318, 0.5943, 0.6109], ["N", 0.9921, 0.3311, 0.7051], ["O", 0.1188, 0.7031, 0.8152], ["Al", 0.3426, 0.7587, 0.5871], ["O", 0.5874, 0.5117, 0.5693], ["O", 0.365, 0.8081, 0.7859], ["N", 0.6013, 0.6876, 0.6407], ["O", 0.6555, 0.2034, 0.7678], ["Ti", 0.4616, 0.9841, 0.657], ["O", 0.5216, 0.1345, 0.6866], ["N", 0.3779, 0.3836, 0.9763], ["Ti", 0.8657, 0.8432, 0.5222], ["Ti", 0.0478, 0.0678, 0.8263], ["Al", 0.1261, 0.2724, 0.6734], ["Ti", 0.1427, 0.6259, 0.5199], ["Ti", 0.6229, 0.8338, 0.5777], ["O", 0.023, 0.1397, 0.8789], ["O", 0.5953, 0.9603, 0.8035], ["O", 0.7266, 0.9152, 0.8694], ["Ti", 0.3269, 0.9805, 0.8943], ["O", 0.0695, 0.9759, 0.5888], ["O", 0.8353, 0.7067, 0.7815], ["O", 0.8077, 0.4769, 0.5381], ["O", 0.2468, 0.0915, 0.8595], ["N", 0.8846, 0.682, 0.6235], ["Ti", 0.0356, 0.3419, 0.7635], ["N", 0.7224, 0.71, 0.5537], ["O", 0.5749, 0.3946, 0.8091], ["O", 0.6093, 0.9646, 0.6263], ["Al", 0.1474, 0.1713, 0.5178], ["Ti", 0.8421, 0.8662, 0.7565], ["Al", 0.2132, 0.2534, 0.8479], ["O", 0.2494, 0.2015, 0.7048], ["Ti", 0.7233, 0.2937, 0.8239], ["Al", 0.2365, 0.8156, 0.8197], ["N", 0.2076, 0.5328, 0.9547]]}, "structure_after_r2scan": {"lattice_angstrom": [[10.88, 0.0, 0.0], [0.0, 10.88, 0.0], [0.0, 0.0, 30.754]], "sites_fractional": [["Si", 0.0122, 0.0171, 0.4431], ["Si", 0.226, 0.2234, 0.4409], ["Si", 0.9863, 0.4748, 0.4408], ["Si", 0.2741, 0.7763, 0.4412], ["Si", 0.4705, 0.9917, 0.4541], ["Si", 0.7744, 0.2552, 0.4419], ["Si", 0.5226, 0.5203, 0.4397], ["Si", 0.7245, 0.7186, 0.4349], ["Si", 0.1316, 0.3747, 0.3975], ["Si", 0.375, 0.1195, 0.4003], ["Si", 0.1233, 0.8758, 0.3995], ["Si", 0.3806, 0.6319, 0.3978], ["Si", 0.6276, 0.3694, 0.3997], ["Si", 0.8751, 0.1189, 0.3962], ["Si", 0.6163, 0.8831, 0.4039], ["Si", 0.876, 0.6168, 0.3958], ["Si", 0.0009, 0.2502, 0.3536], ["Si", 0.2488, 0.9995, 0.3541], ["Si", 0.0012, 0.7492, 0.3543], ["Si", 0.2538, 0.5038, 0.3542], ["Si", 0.499, 0.2471, 0.3553], ["Si", 0.7453, 0.996, 0.3547], ["Si", 0.503, 0.7569, 0.354], ["Si", 0.7482, 0.4934, 0.3528], ["Si", 0.125, 0.125, 0.3095], ["Si", 0.375, 0.375, 0.3095], ["Si", 0.125, 0.625, 0.3095], ["Si", 0.375, 0.875, 0.3095], ["Si", 0.625, 0.125, 0.3095], ["Si", 0.875, 0.375, 0.3095], ["Si", 0.625, 0.625, 0.3095], ["Si", 0.875, 0.875, 0.3095], ["Si", 0.0, 0.0, 0.2653], ["Si", 0.25, 0.25, 0.2653], ["Si", 0.0, 0.5, 0.2653], ["Si", 0.25, 0.75, 0.2653], ["Si", 0.5, 0.0, 0.2653], ["Si", 0.75, 0.25, 0.2653], ["Si", 0.5, 0.5, 0.2653], ["Si", 0.75, 0.75, 0.2653], ["Si", 0.125, 0.375, 0.2211], ["Si", 0.375, 0.125, 0.2211], ["Si", 0.125, 0.875, 0.2211], ["Si", 0.375, 0.625, 0.2211], ["Si", 0.625, 0.375, 0.2211], ["Si", 0.875, 0.125, 0.2211], ["Si", 0.625, 0.875, 0.2211], ["Si", 0.875, 0.625, 0.2211], ["Si", 0.0, 0.25, 0.1769], ["Si", 0.25, 0.0, 0.1769], ["Si", 0.0, 0.75, 0.1769], ["Si", 0.25, 0.5, 0.1769], ["Si", 0.5, 0.25, 0.1769], ["Si", 0.75, 0.0, 0.1769], ["Si", 0.5, 0.75, 0.1769], ["Si", 0.75, 0.5, 0.1769], ["Si", 0.125, 0.125, 0.1327], ["Si", 0.375, 0.375, 0.1327], ["Si", 0.125, 0.625, 0.1327], ["Si", 0.375, 0.875, 0.1327], ["Si", 0.625, 0.125, 0.1327], ["Si", 0.875, 0.375, 0.1327], ["Si", 0.625, 0.625, 0.1327], ["Si", 0.875, 0.875, 0.1327], ["Si", 0.9993, 0.0012, 0.0864], ["Si", 0.2542, 0.2481, 0.0895], ["Si", 0.0011, 0.5013, 0.0907], ["Si", 0.2466, 0.7546, 0.0866], ["Si", 0.4978, 0.002, 0.0853], ["Si", 0.7511, 0.2467, 0.0879], ["Si", 0.5007, 0.4993, 0.0886], ["Si", 0.7381, 0.7594, 0.0895], ["Si", 0.1328, 0.3818, 0.0492], ["Si", 0.3736, 0.1297, 0.0403], ["Si", 0.1218, 0.8767, 0.0388], ["Si", 0.3773, 0.6277, 0.0455], ["Si", 0.6169, 0.3587, 0.043], ["Si", 0.8754, 0.1299, 0.0412], ["Si", 0.6222, 0.8795, 0.0383], ["Si", 0.8753, 0.6339, 0.0512], ["Si", 0.0197, 0.2572, 0.0039], ["Si", 0.218, 0.0373, 0.9975], ["Si", 0.9642, 0.7661, 0.0005], ["Si", 0.2755, 0.4823, 0.0039], ["Si", 0.4757, 0.27, 0.9911], ["Si", 0.7732, 0.9849, 0.9955], ["Si", 0.5187, 0.7202, 0.998], ["Si", 0.7167, 0.5298, 0.0196], ["Ti", 0.6807, 0.5894, 0.5233], ["Al", 0.7569, 0.6132, 0.7451], ["O", 0.8078, 0.8401, 0.7037], ["O", 0.8121, 0.4027, 0.8529], ["Al", 0.6568, 0.1134, 0.5266], ["O", 0.8714, 0.8739, 0.9834], ["Al", 0.3163, 0.4341, 0.9245], ["N", 0.0939, 0.5918, 0.5922], ["N", 0.0198, 0.8317, 0.7436], ["Ti", 0.3042, 0.2448, 0.7564], ["N", 0.6966, 0.1696, 0.8604], ["Ti", 0.0599, 0.7705, 0.5979], ["O", 0.987, 0.7542, 0.5398], ["O", 0.1051, 0.1658, 0.6302], ["O", 0.9465, 0.9672, 0.4887], ["N", 0.5044, 0.0739, 0.5013], ["Al", 0.3868, 0.1678, 0.5279], ["O", 0.4889, 0.4406, 0.6437], ["O", 0.226, 0.305, 0.9065], ["Ti", 0.7575, 0.0242, 0.8303], ["O", 0.1442, 0.1761, 0.7692], ["Al", 0.2668, 0.8073, 0.6799], ["O", 0.2071, 0.403, 0.7502], ["O", 0.3632, 0.6397, 0.6122], ["O", 0.9666, 0.0673, 0.7212], ["Al", 0.3531, 0.4013, 0.516], ["Al", 0.9911, 0.1117, 0.5942], ["Ti", 0.5622, 0.3703, 0.5869], ["N", 0.3121, 0.8307, 0.8744], ["Ti", 0.7068, 0.1507, 0.629], ["N", 0.6593, 0.2227, 0.5774], ["O", 0.4601, 0.7363, 0.9495], ["Ti", 0.8296, 0.1611, 0.7334], ["Ti", 0.825, 0.4081, 0.6827], ["O", 0.8477, 0.082, 0.613], ["Al", 0.4277, 0.4586, 0.8257], ["O", 0.1603, 0.9572, 0.8032], ["Ti", 0.0465, 0.5155, 0.9428], ["O", 0.0112, 0.2155, 0.5471], ["O", 0.4403, 0.3517, 0.7242], ["N", 0.6186, 0.7051, 0.7402], ["Al", 0.5758, 0.8813, 0.86], ["O", 0.038, 0.5214, 0.8824], ["O", 0.2583, 0.5129, 0.5396], ["O", 0.3467, 0.1384, 0.6316], ["N", 0.0301, 0.5007, 0.4957], ["O", 0.7098, 0.4565, 0.7331], ["Ti", 0.4134, 0.6883, 0.8942], ["O", 0.3687, 0.8788, 0.4628], ["N", 0.54, 0.9489, 0.7061], ["Ti", 0.9233, 0.3735, 0.5153], ["Ti", 0.1083, 0.9906, 0.7451], ["Al", 0.4768, 0.6108, 0.6529], ["N", 0.3381, 0.8998, 0.6318], ["O", 0.7489, 0.0171, 0.76], ["O", 0.4123, 0.1214, 0.7629], ["O", 0.9921, 0.4871, 0.7889], ["O", 0.2112, 0.7782, 0.5618], ["Ti", 0.4021, 0.2944, 0.6646], ["Al", 0.645, 0.8128, 0.6945], ["N", 0.1163, 0.1218, 0.4606], ["Ti", 0.0361, 0.6639, 0.775], ["N", 0.273, 0.2656, 0.4938], ["Ti", 0.2286, 0.0341, 0.6094], ["O", 0.3868, 0.5579, 0.7801], ["O", 0.0802, 0.2843, 0.8362], ["N", 0.4266, 0.3094, 0.5607], ["O", 0.8742, 0.2655, 0.7811], ["Al", 0.5855, 0.3615, 0.7495], ["O", 0.2543, 0.0872, 0.5516], ["O", 0.1297, 0.6206, 0.7297], ["N", 0.8908, 0.3545, 0.4563], ["O", 0.7218, 0.045, 0.9516], ["O", 0.2377, 0.3914, 0.6415], ["N", 0.773, 0.2374, 0.6823], ["Ti", 0.4553, 0.703, 0.7553], ["O", 0.2284, 0.9411, 0.7107], ["O", 0.5322, 0.2153, 0.946], ["O", 0.4569, 0.4581, 0.4807], ["O", 0.3396, 0.3217, 0.8159], ["O", 0.4884, 0.8165, 0.5572], ["N", 0.9259, 0.9985, 0.8123], ["O", 0.5111, 0.9969, 0.8954], ["Al", 0.2717, 0.5471, 0.7359], ["O", 0.7229, 0.9612, 0.541], ["Al", 0.621, 0.1129, 0.9154], ["O", 0.2842, 0.9882, 0.9524], ["O", 0.7436, 0.1952, 0.4892], ["Ti", 0.9747, 0.4206, 0.8444], ["O", 0.6321, 0.6185, 0.99], ["O", 0.9838, 0.6636, 0.9626], ["N", 0.6325, 0.6154, 0.4623], ["N", 0.3668, 0.6648, 0.7001], ["N", 0.9978, 0.3463, 0.9564], ["O", 0.1986, 0.6992, 0.4782], ["N", 0.3893, 0.5186, 0.8795], ["Al", 0.0925, 0.2211, 0.9288], ["Ti", 0.5609, 0.044, 0.7581], ["Ti", 0.2381, 0.5202, 0.5996], ["N", 0.1174, 0.1478, 0.9817], ["O", 0.1181, 0.7728, 0.6583], ["Ti", 0.9534, 0.7433, 0.6843], ["N", 0.7739, 0.4709, 0.6321], ["O", 0.8087, 0.7675, 0.4759], ["O", 0.8781, 0.5997, 0.7049], ["O", 0.5399, 0.7271, 0.8599], ["Ti", 0.7622, 0.639, 0.618], ["N", 0.0021, 0.342, 0.7006], ["O", 0.143, 0.7055, 0.8142], ["Al", 0.3532, 0.7856, 0.5856], ["O", 0.5746, 0.5234, 0.5618], ["O", 0.3725, 0.8217, 0.7821], ["N", 0.6164, 0.7187, 0.6428], ["O", 0.6464, 0.2138, 0.7622], ["Ti", 0.471, 0.0177, 0.6549], ["O", 0.5364, 0.189, 0.664], ["N", 0.3812, 0.3878, 0.9781], ["Ti", 0.8594, 0.8539, 0.5201], ["Ti", 0.0611, 0.0819, 0.8348], ["Al", 0.1335, 0.2855, 0.6667], ["Ti", 0.1213, 0.6302, 0.5245], ["Ti", 0.6315, 0.8497, 0.5794], ["O", 0.0332, 0.1117, 0.8908], ["O", 0.5799, 0.9636, 0.8099], ["O", 0.7344, 0.9063, 0.8676], ["Ti", 0.3351, 0.9849, 0.8969], ["O", 0.07, 0.9659, 0.593], ["O", 0.8503, 0.7062, 0.7825], ["O", 0.7946, 0.469, 0.5307], ["O", 0.2604, 0.099, 0.8597], ["N", 0.9001, 0.7466, 0.6277], ["Ti", 0.0452, 0.3364, 0.7572], ["N", 0.736, 0.7206, 0.5601], ["O", 0.5762, 0.4016, 0.8072], ["O", 0.6062, 0.9905, 0.6203], ["Al", 0.1428, 0.1673, 0.5166], ["Ti", 0.8671, 0.873, 0.7629], ["Al", 0.2398, 0.2577, 0.8531], ["O", 0.2625, 0.227, 0.6975], ["Ti", 0.7201, 0.2953, 0.8217], ["Al", 0.2493, 0.8279, 0.8188], ["N", 0.2093, 0.5358, 0.956]]}, "definitions": "The barrier for holes is the channel's valence edge less the insulator's, and that for electrons is the insulator's conduction edge less the channel's. By our own rule, the glass's valence edge passes over one filled level for every 20 anions, which in oxides usually puts it 0.2 to 0.7 eV under the highest, and with nitrogen can put it further. Its conduction edge passes over up to as many empty levels that are spread over fewer than ten atoms.", "notes_on_the_results": {"why_null": "Most of this design's stacks have no gap, so charge can cross their interfaces and pin the line-up. The mean barriers are left null, as are those of each stack with no gap."}, "run_times": ["r²SCAN and HSE06 on the channel's crystal in our DFT code (8 atoms): 26 s on 16 vCPUs (Intel Xeon).", "melt, quench and vibrations of the glass with PET-MAD, 6 runs (115 atoms): 2,040 to 2,178 s each on 4 vCPUs (AMD EPYC).", "r²SCAN relaxation of the glass in our DFT code, 6 runs (115 atoms): 214 to 501 s each on 16 vCPUs (AMD EPYC, Intel Xeon).", "levels of the glass in our DFT code, once with HSE06 and twice with dielectric-dependent PBE0, 6 runs (115 atoms): 278 to 1,029 s each on 16 vCPUs (AMD EPYC, Intel Xeon).", "melt and quench of the insulator on the channel with PET-MAD, 10 runs (230 atoms): 605 to 1,536 s each on 16 vCPUs (AMD EPYC, Intel Xeon).", "r²SCAN relaxation of the stack in our DFT code, 10 runs (230 atoms): 121 to 441 s each on 16 vCPUs (AMD EPYC, Intel Xeon)."]}